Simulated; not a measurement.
{"formula": "Sr3SbN", "space_group": "Pm-3m", "property": "effective masses", "method": {"name": "r²SCAN+rVV10 without spin–orbit coupling or phonons, as the bare bands' conductivity masses, averaged over each edge's carriers at 300 K", "program": "The DFT code and BoltzTraP2 26.3.1"}, "notes": ["The distance to the next band is the least at one k-point, among the states within 0.1 eV of the edge.", "Spin–orbit coupling on its heavy atoms can change the masses markedly.", "Spin–orbit coupling splits a degenerate valence top, and in our tests on nine cubic crystals made the holes' density-of-states mass 1.8 times lighter.", "The remaining notes are on the crystal's structure and ground state.", "Without spin–orbit coupling, a narrow gap in r²SCAN+rVV10 of a compound of Sb, Te, Hg or Tl can be too wide as well as too narrow."], "caution": "Some of these results are doubtful; see the notes after them.", "structure": {"cell": {"a": 5.163}, "sites": [["Sr", "3c", 0, 0.5, 0.5], ["Sb", "1a", 0, 0, 0], ["N", "1b", 0.5, 0.5, 0.5]], "relaxed_in": "r²SCAN+rVV10", "starting_structure": "a calculated one from the Materials Project"}, "values": {"electron_mass_mₑ": 0.29, "electron_density_of_states_mass_mₑ": 0.5, "effective_density_of_conduction_states_at_300_K_per_cm3": 8.8e+18, "conduction_bottom_at": "Γ", "distance_to_the_next_conduction_band_eV": 0.0, "hole_mass_mₑ": 0.45, "hole_density_of_states_mass_mₑ": 0.83, "effective_density_of_valence_states_at_300_K_per_cm3": 1.9e+19, "valence_top_at": "Γ", "distance_to_the_next_valence_band_eV": 0.0}, "ground_state": {"method": "r²SCAN+rVV10", "program": "dft", "energy_above_hull_meV_per_atom": 0, "magnetic_order": "none"}, "notes_on_the_results": {"notes": ["Two bands meet at the conduction bottom.", "Three bands meet at the valence top.", "The gap of these bands, 0.51 eV, is well under HSE06's with spin–orbit coupling, 0.86, so a light band's mass is probably too light.", "The remaining notes are on the crystal's structure and ground state.", "Learned potentials relaxed some other structures of this formula and put them higher, and DFT didn't calculate them, so one may still be lower."], "on_the_method": {"known_error": "These bands' gap is far from HSE06's, which our tests don't cover, and a light band's mass can then be off by a factor of two or more."}}, "run_times": {"this_property": ["r²SCAN+rVV10 single point with band energies, 4 runs (5 atoms, 256 k-points): from 3 s (bands at 28 k-points) to 4 s (bands at 53 k-points) on 4 vCPUs (AMD EPYC), summing to 15 s.", "r²SCAN+rVV10 single point with band energies, 2 runs (5 atoms, 256 k-points, bands at 320 k-points): 6 to 10 s each on 16 vCPUs.", "BoltzTraP2, band interpolation and Boltzmann transport (5 atoms, 5 bands, 142 irreducible k-points): 7 s on 4 vCPUs (Intel Xeon).", "Together these used 5.7 vCPU-minutes."]}}